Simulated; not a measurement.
{"formula": "La2NSe", "space_group": "R-3m", "property": "electric field gradients and quadrupole couplings", "method": {"name": "r²SCAN", "program": "dft", "known_error": "In our tests on 74 crystals, 83 quadrupole couplings of various elements lay typically 10% from the measured ones, and within 25% four times in five, though small ones can be far off."}, "notes": ["The gradients are for atoms at rest. Vzz is the tensor's principal value of largest size. A coupling is the size of eQVzz/h, for the isotope's tabulated quadrupole moment Q (Stone, IAEA, INDC(NDS)-0833, 2021)."], "caution": "Some of these results are doubtful; see the notes after them.", "structure": {"cell": {"a": 3.929, "c": 20.699}, "sites": [["La", "6c", 0, 0, 0.2655], ["N", "3a", 0, 0, 0], ["Se", "3b", 0, 0, 0.5]], "relaxed_in": "r²SCAN", "starting_structure": "a calculated one from the Alexandria database"}, "values": {"sites": {"La": {"Vzz_1e21_V_per_m2": 0.63, "asymmetry": 0.0, "isotope": "139La", "quadrupole_coupling_size_MHz": 3.14, "highest_NQR_line_MHz": 0.673}, "N": {"Vzz_1e21_V_per_m2": 0.29, "asymmetry": 0.0, "Vzz_axis": "along c", "isotope": "14N", "quadrupole_coupling_size_MHz": 0.144, "highest_NQR_line_MHz": 0.108}, "Se": {"Vzz_1e21_V_per_m2": 2.79, "asymmetry": 0.0}}}, "ground_state": {"method": "r²SCAN", "program": "dft", "energy_above_hull_meV_per_atom": 16, "magnetic_order": "none"}, "notes_on_the_results": {"notes": ["By Löwdin's projections, N's p orbital along the axis of Vzz holds 1.38 electrons, and the two across it 1.38 each on average. These counts move charge from anions to cations, so they compare only between sites with like neighbours, and to about 0.03 electron. In our tests an imbalance of under 0.2 electron followed the gradient poorly.", "At La and Se, a coarser mesh of k-points may change the gradient by up to a quarter, or by 0.04 × 10²¹ V/m² where it is small."]}, "run_times": {"this_property": ["r²SCAN single point with electric field gradients (4 atoms, 10,976 k-points): 18 s on 16 vCPUs (AMD EPYC).", "r²SCAN single point with electric field gradients (4 atoms, 4,624 k-points): 25 s on 4 vCPUs (AMD EPYC).", "r²SCAN single point (4 atoms, 2,704 k-points): 25 s on 4 vCPUs (AMD EPYC).", "Together these used 8.1 vCPU-minutes."]}}